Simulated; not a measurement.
{"formula": "Ru2Ir", "space_group": "Cm", "property": "Mössbauer parameters", "of": {"nucleus": "193Ir"}, "method": {"name": "r²SCAN", "program": "dft", "known_error": "These runs use's own PAW data, which differ from the ground state's."}, "notes": ["Spin–orbit coupling is left out, which can move the gradients at and beside Ir. In our tests it moved some heavy elements' by next to nothing, and Bi's in Bi₂Se₃ by over half."], "caution": "Some of these results are doubtful; see the notes after them.", "values": {"sites": {"Ir1": {"isomer_shift_mm_per_s": 0.79, "quadrupole_splitting_mm_per_s": -0.27, "Vzz_1e21_V_per_m2": -1.63, "asymmetry": 0.6, "Vzz_axis": "at 31° to its shortest bond (to Ru)"}, "Ir2": {"isomer_shift_mm_per_s": 0.78, "quadrupole_splitting_mm_per_s": -0.28, "Vzz_1e21_V_per_m2": -1.72, "asymmetry": 0.53, "Vzz_axis": "at 36° to its shortest bond (to Ru)"}}, "mean_isomer_shift_mm_per_s": 0.78}, "structure": {"cell": {"a": 9.801, "b": 2.713, "c": 6.374, "beta": 103.72}, "sites": [["Ru", "2a", 0, 0, 0], ["Ru", "2a", 0.0556, 0, 0.6124], ["Ru", "2a", 0.3338, 0, 0.6671], ["Ru", "2a", 0.6666, 0, 0.336], ["Ir", "2a", 0.3903, 0, 0.2814], ["Ir", "2a", 0.7211, 0, 0.9427]], "relaxed_in": "r²SCAN", "starting_structure": "a calculated one from the Alexandria database"}, "ground_state": {"method": "r²SCAN", "program": "dft", "energy_above_hull_meV_per_atom": 12, "magnetic_order": "none"}, "notes_on_the_results": {"notes": ["The parameters are for atoms at rest. Velocities are for the γ ray of 73 keV. The splitting has the sign of eQVzz, for the ground level's tabulated quadrupole moment Q of +751 mb (Stone, IAEA, INDC(NDS)-0833, 2021). A site's number counts its element's sites in the structure's order.", "At Ir1, a coarser mesh of k-points changes the quadrupole splitting by 0.02 mm/s.", "At Ir2, a coarser mesh of k-points changes the quadrupole splitting by 0.02 mm/s.", "By Löwdin's projections in the DFT code, Ir1's d orbitals hold 7.80 electrons, and dxy + dx²−y² − (dxz + dyz)/2 − dz² is +0.03, with z along the axis of Vzz; Ir2's d orbitals hold 7.80 electrons, and dxy + dx²−y² − (dxz + dyz)/2 − dz² is +0.03, with z along the axis of Vzz. These counts move charge from anions to cations, so they compare only between sites with like neighbours, and to about 0.03 electron. A positive imbalance makes Vzz more positive, but uneven p orbitals, which aren't counted, often outweigh it.", "The isomer shift is against Ir metal, from the density at the nucleus by a straight line that is fitted to the measured shifts of 7 sites. So few sites make the known error itself unsure, and five of them are complex ions, which we calculated in salts of our own choice.", "The remaining notes are on the crystal's structure and ground state.", "The crystal lies 12 meV per atom above another structure of this formula, one from Alexandria in space group Cmcm."]}, "run_times": {"this_property": ["r²SCAN single point with electric field gradients (6 atoms, 5,400 k-points): 69 s on 16 vCPUs (Intel Xeon).", "r²SCAN single point with electric field gradients on a coarser k-mesh as a check (6 atoms, 2,450 k-points): 86 s on 4 vCPUs (Intel Xeon).", "r²SCAN single point (6 atoms, 1,152 k-points): 30 s on 4 vCPUs (AMD EPYC).", "Together these used 26 vCPU-minutes."]}}